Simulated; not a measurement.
{"formula": "ZnIn2SnSb4", "space_group": "I-42m", "property": "Pockels effect", "method": {"name": "r²SCAN perturbation theory for χ⁽²⁾, the Raman tensors and the Born charges, and r²SCAN+rVV10 finite displacements for the vibrations at Γ, in a clamped cell at 0 K and at low optical frequency", "program": "The DFT code, with our own scripts for combining those by Veithen, Gonze and Ghosez's formula", "known_error": "The error of these figures isn't known, since our tests against measurement counted no such run."}, "notes": ["The remaining notes are on the crystal's structure and ground state.", "With spin–orbit coupling a gap in r²SCAN+rVV10 is usually too narrow, so it needn't be nearer the real one than the gap without."], "caution": "Some of these results are doubtful; see the notes after them.", "values": {"largest_r_pm_per_V": null, "largest_n3r_pm_per_V": null, "largest_n3r_over_the_permittivity_along_the_field_pm_per_V": null}, "structure": {"cell": {"a": 6.397, "c": 12.845}, "sites": [["Zn", "2a", 0, 0, 0], ["In", "4d", 0, 0.5, 0.25], ["Sn", "2b", 0, 0, 0.5], ["Sb", "8i", 0.2374, 0.2374, 0.1201]], "relaxed_in": "r²SCAN+rVV10", "starting_structure": "a calculated one, made by putting other elements into a structure from the Materials Project or the Crystallography Open Database and relaxing it with the learned potential PET-OMat"}, "ground_state": {"method": "r²SCAN+rVV10", "program": "dft", "energy_above_hull_meV_per_atom": 5, "magnetic_order": "none"}, "notes_on_the_results": {"notes": ["This run failed a check, so its figures are only in these notes, as calculated, and aren't given as values. In r²SCAN+rVV10 the gap is only 0.11 eV, which is too small for us to rely on a response of third order. In r²SCAN+rVV10 the least direct gap is only 0.11 eV, which is too small for us to rely on a response of third order. In r²SCAN+rVV10 the least direct gap is only 0.11 eV, which is too small for us to rely on the response to a field.", "The electrons' response keeps r²SCAN's own gap, which is about 0.1 eV on its k-mesh, though a mesh can miss the band edges. The cell is clamped, as above its acoustic resonances, so the part that a piezoelectric strain adds is left out.", "r in pm/V, with its electrons' and its ions' parts in brackets, and x, y and z along a, b and c: r₄₁ = −10.4 (−13.7, +3.32), r₆₃ = −9.07 (−13.0, +3.92), and symmetry gives the rest.", "The largest coefficient for any polarisation of the light and direction of the field is 11.6 pm/V, for light polarised at θ = 52° from z and φ = 45° from x, and a field at θ = 61° from z and φ = 45° from x. The clamped permittivity along that field is 18.6.", "Of that coefficient, taken as positive, the electrons give +15.6 pm/V and the ions −4.00. The ions' largest parts come from the vibrations at 187 cm⁻¹ (−2.28 pm/V, with its kinetic energy 44% on Sb, 31% on Zn and 16% on Sn) and 193 cm⁻¹ (−0.70 pm/V, with 47% on Zn and 43% on Sb).", "The electrons' refractive index n at low frequency is 4.260 for light polarised across c and 4.141 along it. A field E changes the refractive index n by −n³rE/2.", "The product n³r reaches 867 pm/V, for about the same light and field as r.", "The ratio of n³r to the clamped permittivity along the field reaches 46.5 pm/V, for about the same light and field as r.", "The k-points, the basis and the real-space grids leave an error of up to about 27% of the largest entry of χ⁽²⁾ or of the Raman tensors. That is the program's own bound, whose part from the k-points was 2 to 25 times the true error in our tests.", "Spin–orbit coupling, which this response leaves out, closes the crystal's calculated gap, and if it closes the real one these values don't hold.", "The remaining notes are on the crystal's structure and ground state.", "In r²SCAN+rVV10, a gap as narrow as this crystal's is often half the real one, or less."]}, "run_times": {"this_property": ["r²SCAN DFPT Raman tensors and χ⁽²⁾ with their ground state, 2 runs (8 atoms, 1,200-point k-mesh for the field's response in a reduced basis): 62 min (4×4×4 k-mesh) and 73 min (5×5×5 k-mesh) on 16 vCPUs (AMD EPYC).", "r²SCAN+rVV10 finite-difference Γ-point phonons with their ground state (8 atoms, 147 k-points): 2.3 min on 16 vCPUs (AMD EPYC).", "r²SCAN DFPT permittivity and Born charges with their ground state (8 atoms, 147 k-points, 2,240-point k-mesh for the field's response in a reduced basis): 8.4 min on 16 vCPUs (AMD EPYC).", "Together these used 39 vCPU-hours."]}}